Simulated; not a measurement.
{"material": "amorphous Sc₀.₆Si₀.₄O₁.₇ on 4H-SiC", "family": "amorphous insulators on GaN and silicon carbide", "design": {"channel": "4H-SiC", "host": "Sc", "guest": "Si", "share": 0.4, "nitrogen": 0}, "what": "one periodic stack of amorphous Sc₀.₆Si₀.₄O₁.₇ and 4H-SiC(0001), with two interfaces", "formula": "Sc24C120H24O80Si136", "method": "Quenched from the melt with the learned potential PET-MAD, and partly relaxed in r²SCAN with the channel's inner planes held. The barriers use this stack's line-up, HSE06 edges for the channel, and dielectric-dependent PBE0 edges for the vibrating glass. The channel is two mirrored halves, whose backs are capped with hydrogen and face each other across a gap.", "check_against_measurements": {"summary": "Barriers for holes were compared with 18 photoemission values from three groups, mostly of simple oxides on GaN. A change of insulator within one group's values was 0.63 eV off, against 1.03 eV for predicting no change, but among the metal oxides alone it was hardly better than predicting no change. Barriers for electrons failed the same check (1.6 eV off, no better than no change), and oxynitrides, the interface's own dipole and the other properties are unchecked.", "properties": {"barrier for holes": {"bar": "missed, with an error in a change of 0.63 eV, where 0.5 was allowed and predicting no change gives 1.03", "least_change_taken_as_resolved": "0.65 eV"}}, "failed": {"barrier for electrons": "an error in a change of 1.63 eV, against a bar of 0.50 and 1.60 for predicting no change"}}, "known_limit": "Against 12 measured cases on GaN and SiC, ten of this method's conduction edges were within about 0.8 eV, as often high as low. MgO's was about 3 eV too low, and that of an oxide of Al and Ti 1.5 eV too high. So a change in the barrier for electrons between insulators was no better than predicting none.", "caveats": ["By our own rule, a cell is partly crystallised if its cations' strongest Bragg peak is over half a perfect crystal's. Glassy ones have 0.15 to 0.4 of it, and some lie between.", "The hybrid's gaps of these glasses can miss those of real films by about 2 eV either way. Silica's is 9.9 eV against a measured 8.9 (Afanas'ev and Stesmans, 2000), and MgO's barriers on GaN are 2.3 eV for holes and 0.1 for electrons, against a measured 1.2 and 2.8 (Supardan and colleagues, 2019)."], "quench_ps": 13.8, "partly_crystallised": false, "strongest_bragg_peak_of_the_cations": 0.252, "barriers_ev": {"electrons": 1.192, "holes": 2.722}, "r2scan_gap_at_one_k_point_ev": 2.67, "largest_force_left_ev_angstrom": 0.078, "structure_from_learned_potential": {"lattice_angstrom": [[9.228, 5.328, 0.0], [-9.228, 5.328, 0.0], [0.0, 0.0, 46.643]], "sites_fractional": [["Si", 0.0016, 0.5031, 0.5882], ["Si", 0.1699, 0.8382, 0.5878], ["Si", 0.0013, 0.0012, 0.5882], ["Si", 0.1668, 0.3349, 0.5879], ["Si", 0.3343, 0.6707, 0.585], ["Si", 0.3387, 0.1748, 0.5893], ["Si", 0.5022, 0.5071, 0.587], ["Si", 0.6664, 0.8312, 0.5885], ["Si", 0.5032, 0.0041, 0.5873], ["Si", 0.6693, 0.3357, 0.5896], ["Si", 0.835, 0.6685, 0.5879], ["Si", 0.8345, 0.1689, 0.5883], ["C", 0.1679, 0.6707, 0.5739], ["C", 0.3363, 0.0054, 0.5748], ["C", 0.1682, 0.1688, 0.5749], ["C", 0.333, 0.5017, 0.5737], ["C", 0.5032, 0.8364, 0.5739], ["C", 0.5041, 0.3397, 0.5749], ["C", 0.6688, 0.6693, 0.5738], ["C", 0.8328, 0.9998, 0.5753], ["C", 0.6692, 0.1697, 0.5743], ["C", 0.8345, 0.5016, 0.5748], ["C", 0.0025, 0.8359, 0.5743], ["C", 0.0009, 0.3351, 0.5744], ["Si", 0.1664, 0.6674, 0.5334], ["Si", 0.3337, 0.0013, 0.534], ["Si", 0.1669, 0.1668, 0.5341], ["Si", 0.3329, 0.4996, 0.5333], ["Si", 0.5011, 0.8342, 0.5334], ["Si", 0.501, 0.3346, 0.5342], ["Si", 0.6671, 0.6671, 0.5335], ["Si", 0.8328, 0.9996, 0.5341], ["Si", 0.6673, 0.1676, 0.5339], ["Si", 0.8331, 0.4998, 0.5342], ["Si", 0.0006, 0.8339, 0.5338], ["Si", 0.9998, 0.3334, 0.5339], ["C", 0.1667, 0.5, 0.5202], ["C", 0.3333, 0.8333, 0.5202], ["C", 0.1667, 1.0, 0.5202], ["C", 0.3333, 0.3333, 0.5202], ["C", 0.5, 0.6667, 0.5202], ["C", 0.5, 0.1667, 0.5202], ["C", 0.6667, 0.5, 0.5202], ["C", 0.8333, 0.8333, 0.5202], ["C", 0.6667, 1.0, 0.5202], ["C", 0.8333, 0.3333, 0.5202], ["C", 0.0, 0.6667, 0.5202], ["C", 0.0, 0.1667, 0.5202], ["Si", 0.1667, 0.5, 0.4796], ["Si", 0.3333, 0.8333, 0.4796], ["Si", 0.1667, 1.0, 0.4796], ["Si", 0.3333, 0.3333, 0.4796], ["Si", 0.5, 0.6667, 0.4796], ["Si", 0.5, 0.1667, 0.4796], ["Si", 0.6667, 0.5, 0.4796], ["Si", 0.8333, 0.8333, 0.4796], ["Si", 0.6667, 1.0, 0.4796], ["Si", 0.8333, 0.3333, 0.4796], ["Si", 0.0, 0.6667, 0.4796], ["Si", 0.0, 0.1667, 0.4796], ["C", 0.1667, 0.6667, 0.466], ["C", 0.3333, 0.0, 0.466], ["C", 0.1667, 0.1667, 0.466], ["C", 0.3333, 0.5, 0.466], ["C", 0.5, 0.8333, 0.466], ["C", 0.5, 0.3333, 0.466], ["C", 0.6667, 0.6667, 0.466], ["C", 0.8333, 0.0, 0.466], ["C", 0.6667, 0.1667, 0.466], ["C", 0.8333, 0.5, 0.466], ["C", 0.0, 0.8333, 0.466], ["C", 0.0, 0.3333, 0.466], ["Si", 0.1667, 0.6667, 0.4256], ["Si", 0.3333, 0.0, 0.4256], ["Si", 0.1667, 0.1667, 0.4256], ["Si", 0.3333, 0.5, 0.4256], ["Si", 0.5, 0.8333, 0.4256], ["Si", 0.5, 0.3333, 0.4256], ["Si", 0.6667, 0.6667, 0.4256], ["Si", 0.8333, 0.0, 0.4256], ["Si", 0.6667, 0.1667, 0.4256], ["Si", 0.8333, 0.5, 0.4256], ["Si", 0.0, 0.8333, 0.4256], ["Si", 0.0, 0.3333, 0.4256], ["C", 1.0, 0.5, 0.4122], ["C", 0.1667, 0.8333, 0.4122], ["C", 0.0, 0.0, 0.4122], ["C", 0.1667, 0.3333, 0.4122], ["C", 0.3333, 0.6667, 0.4122], ["C", 0.3333, 0.1667, 0.4122], ["C", 0.5, 0.5, 0.4122], ["C", 0.6667, 0.8333, 0.4122], ["C", 0.5, 1.0, 0.4122], ["C", 0.6667, 0.3333, 0.4122], ["C", 0.8333, 0.6667, 0.4122], ["C", 0.8333, 0.1667, 0.4122], ["Si", 1.0, 0.5, 0.3716], ["Si", 0.1667, 0.8333, 0.3716], ["Si", 0.0, 0.0, 0.3716], ["Si", 0.1667, 0.3333, 0.3716], ["Si", 0.3333, 0.6667, 0.3716], ["Si", 0.3333, 0.1667, 0.3716], ["Si", 0.5, 0.5, 0.3716], ["Si", 0.6667, 0.8333, 0.3716], ["Si", 0.5, 1.0, 0.3716], ["Si", 0.6667, 0.3333, 0.3716], ["Si", 0.8333, 0.6667, 0.3716], ["Si", 0.8333, 0.1667, 0.3716], ["C", 0.1667, 0.6667, 0.3581], ["C", 0.3333, 0.0, 0.3581], ["C", 0.1667, 0.1667, 0.3581], ["C", 0.3333, 0.5, 0.3581], ["C", 0.5, 0.8333, 0.3581], ["C", 0.5, 0.3333, 0.3581], ["C", 0.6667, 0.6667, 0.3581], ["C", 0.8333, 0.0, 0.3581], ["C", 0.6667, 0.1667, 0.3581], ["C", 0.8333, 0.5, 0.3581], ["C", 0.0, 0.8333, 0.3581], ["C", 0.0, 0.3333, 0.3581], ["H", 0.1667, 0.6667, 0.3351], ["H", 0.3333, 0.0, 0.3351], ["H", 0.1667, 0.1667, 0.3351], ["H", 0.3333, 0.5, 0.3351], ["H", 0.5, 0.8333, 0.3351], ["H", 0.5, 0.3333, 0.3351], ["H", 0.6667, 0.6667, 0.3351], ["H", 0.8333, 0.0, 0.3351], ["H", 0.6667, 0.1667, 0.3351], ["H", 0.8333, 0.5, 0.3351], ["H", 0.0, 0.8333, 0.3351], ["H", 0.0, 0.3333, 0.3351], ["Si", 0.0018, 0.5014, 0.9982], ["Si", 0.1659, 0.8325, 0.9983], ["Si", 0.9996, 0.001, 0.9988], ["Si", 0.1652, 0.3327, 0.0003], ["Si", 0.3385, 0.6666, 0.9994], ["Si", 0.3323, 0.1629, 0.0004], ["Si", 0.4991, 0.4979, 0.0028], ["Si", 0.6674, 0.8343, 0.0029], ["Si", 0.5, 0.9978, 0.0008], ["Si", 0.666, 0.3338, 0.999], ["Si", 0.8322, 0.6662, 0.9981], ["Si", 0.833, 0.1697, 0.9992], ["C", 0.1699, 0.6665, 0.0118], ["C", 0.3318, 0.9974, 0.0136], ["C", 0.1663, 0.1657, 0.0131], ["C", 0.3323, 0.499, 0.0139], ["C", 0.4998, 0.8319, 0.0144], ["C", 0.4993, 0.3313, 0.0136], ["C", 0.6678, 0.666, 0.0143], ["C", 0.8343, 0.0023, 0.013], ["C", 0.6665, 0.1682, 0.0133], ["C", 0.8341, 0.5006, 0.012], ["C", 0.9982, 0.833, 0.0122], ["C", 0.0002, 0.3353, 0.0132], ["Si", 0.1673, 0.6666, 0.0532], ["Si", 0.3325, 0.9992, 0.0539], ["Si", 0.1663, 0.1661, 0.0538], ["Si", 0.3326, 0.4999, 0.0543], ["Si", 0.4993, 0.8329, 0.0545], ["Si", 0.5, 0.3326, 0.0542], ["Si", 0.6676, 0.6666, 0.0545], ["Si", 0.834, 0.0008, 0.0539], ["Si", 0.667, 0.1675, 0.0537], ["Si", 0.8337, 0.5001, 0.0532], ["Si", 0.9996, 0.8332, 0.0532], ["Si", 0.9998, 0.3341, 0.0537], ["C", 0.1667, 0.5, 0.0674], ["C", 0.3333, 0.8333, 0.0674], ["C", 0.1667, 1.0, 0.0674], ["C", 0.3333, 0.3333, 0.0674], ["C", 0.5, 0.6667, 0.0674], ["C", 0.5, 0.1667, 0.0674], ["C", 0.6667, 0.5, 0.0674], ["C", 0.8333, 0.8333, 0.0674], ["C", 0.6667, 1.0, 0.0674], ["C", 0.8333, 0.3333, 0.0674], ["C", 0.0, 0.6667, 0.0674], ["C", 0.0, 0.1667, 0.0674], ["Si", 0.1667, 0.5, 0.108], ["Si", 0.3333, 0.8333, 0.108], ["Si", 0.1667, 1.0, 0.108], ["Si", 0.3333, 0.3333, 0.108], ["Si", 0.5, 0.6667, 0.108], ["Si", 0.5, 0.1667, 0.108], ["Si", 0.6667, 0.5, 0.108], ["Si", 0.8333, 0.8333, 0.108], ["Si", 0.6667, 1.0, 0.108], ["Si", 0.8333, 0.3333, 0.108], ["Si", 0.0, 0.6667, 0.108], ["Si", 0.0, 0.1667, 0.108], ["C", 0.1667, 0.6667, 0.1215], ["C", 0.3333, 0.0, 0.1215], ["C", 0.1667, 0.1667, 0.1215], ["C", 0.3333, 0.5, 0.1215], ["C", 0.5, 0.8333, 0.1215], ["C", 0.5, 0.3333, 0.1215], ["C", 0.6667, 0.6667, 0.1215], ["C", 0.8333, 0.0, 0.1215], ["C", 0.6667, 0.1667, 0.1215], ["C", 0.8333, 0.5, 0.1215], ["C", 0.0, 0.8333, 0.1215], ["C", 0.0, 0.3333, 0.1215], ["Si", 0.1667, 0.6667, 0.162], ["Si", 0.3333, 0.0, 0.162], ["Si", 0.1667, 0.1667, 0.162], ["Si", 0.3333, 0.5, 0.162], ["Si", 0.5, 0.8333, 0.162], ["Si", 0.5, 0.3333, 0.162], ["Si", 0.6667, 0.6667, 0.162], ["Si", 0.8333, 0.0, 0.162], ["Si", 0.6667, 0.1667, 0.162], ["Si", 0.8333, 0.5, 0.162], ["Si", 0.0, 0.8333, 0.162], ["Si", 0.0, 0.3333, 0.162], ["C", 1.0, 0.5, 0.1753], ["C", 0.1667, 0.8333, 0.1753], ["C", 0.0, 0.0, 0.1753], ["C", 0.1667, 0.3333, 0.1753], ["C", 0.3333, 0.6667, 0.1753], ["C", 0.3333, 0.1667, 0.1753], ["C", 0.5, 0.5, 0.1753], ["C", 0.6667, 0.8333, 0.1753], ["C", 0.5, 1.0, 0.1753], ["C", 0.6667, 0.3333, 0.1753], ["C", 0.8333, 0.6667, 0.1753], ["C", 0.8333, 0.1667, 0.1753], ["Si", 1.0, 0.5, 0.2159], ["Si", 0.1667, 0.8333, 0.2159], ["Si", 0.0, 0.0, 0.2159], ["Si", 0.1667, 0.3333, 0.2159], ["Si", 0.3333, 0.6667, 0.2159], ["Si", 0.3333, 0.1667, 0.2159], ["Si", 0.5, 0.5, 0.2159], ["Si", 0.6667, 0.8333, 0.2159], ["Si", 0.5, 1.0, 0.2159], ["Si", 0.6667, 0.3333, 0.2159], ["Si", 0.8333, 0.6667, 0.2159], ["Si", 0.8333, 0.1667, 0.2159], ["C", 0.1667, 0.6667, 0.2294], ["C", 0.3333, 0.0, 0.2294], ["C", 0.1667, 0.1667, 0.2294], ["C", 0.3333, 0.5, 0.2294], ["C", 0.5, 0.8333, 0.2294], ["C", 0.5, 0.3333, 0.2294], ["C", 0.6667, 0.6667, 0.2294], ["C", 0.8333, 0.0, 0.2294], ["C", 0.6667, 0.1667, 0.2294], ["C", 0.8333, 0.5, 0.2294], ["C", 0.0, 0.8333, 0.2294], ["C", 0.0, 0.3333, 0.2294], ["H", 0.1667, 0.6667, 0.2524], ["H", 0.3333, 0.0, 0.2524], ["H", 0.1667, 0.1667, 0.2524], ["H", 0.3333, 0.5, 0.2524], ["H", 0.5, 0.8333, 0.2524], ["H", 0.5, 0.3333, 0.2524], ["H", 0.6667, 0.6667, 0.2524], ["H", 0.8333, 0.0, 0.2524], ["H", 0.6667, 0.1667, 0.2524], ["H", 0.8333, 0.5, 0.2524], ["H", 0.0, 0.8333, 0.2524], ["H", 0.0, 0.3333, 0.2524], ["Si", 0.1357, 0.0473, 0.6884], ["Sc", 0.8994, 0.2989, 0.7037], ["Sc", 0.9204, 0.8511, 0.8338], ["O", 0.3328, 0.1592, 0.965], ["O", 0.9984, 0.0115, 0.9633], ["Sc", 0.1591, 0.5108, 0.6487], ["Si", 0.1088, 0.6841, 0.8678], ["O", 0.9494, 0.544, 0.8616], ["Sc", 0.3464, 0.8917, 0.6529], ["O", 0.4638, 0.3105, 0.9154], ["O", 0.7842, 0.0879, 0.6792], ["O", 0.171, 0.2933, 0.797], ["O", 0.0992, 0.7514, 0.7559], ["O", 0.6219, 0.7069, 0.7022], ["Si", 0.5605, 0.3475, 0.8441], ["O", 0.8219, 0.66, 0.9626], ["O", 0.9178, 0.6742, 0.6798], ["O", 0.6424, 0.8027, 0.6244], ["O", 0.9327, 0.0611, 0.7512], ["O", 0.6586, 0.5115, 0.7324], ["O", 0.5007, 0.994, 0.9664], ["Si", 0.0146, 0.2051, 0.8119], ["O", 0.2209, 0.0806, 0.9004], ["O", 0.1647, 0.0365, 0.7717], ["O", 0.8356, 0.1656, 0.6237], ["O", 0.758, 0.1673, 0.7391], ["O", 0.3529, 0.1992, 0.6236], ["O", 0.8156, 0.5208, 0.9117], ["O", 0.0946, 0.8342, 0.8644], ["O", 0.4895, 0.876, 0.7259], ["O", 0.9689, 0.0261, 0.8057], ["Sc", 0.9942, 0.8193, 0.6465], ["Si", 0.8962, 0.1896, 0.7573], ["O", 0.2236, 0.694, 0.6749], ["Si", 0.2941, 0.1269, 0.7486], ["O", 0.2188, 0.5708, 0.7878], ["Si", 0.3995, 0.1758, 0.8918], ["Sc", 0.0541, 0.5285, 0.7563], ["O", 0.7149, 0.7473, 0.8271], ["Sc", 0.6232, 0.4297, 0.7753], ["O", 0.0069, 0.7647, 0.8099], ["Si", 0.8319, 0.4308, 0.8844], ["O", 0.6693, 0.3228, 0.6243], ["O", 0.1666, 0.3383, 0.6236], ["Sc", 0.0919, 0.7098, 0.7034], ["O", 0.9595, 0.9666, 0.6796], ["Sc", 0.3346, 0.8393, 0.757], ["O", 0.1362, 0.6791, 0.9017], ["O", 0.2153, 0.6868, 0.8427], ["O", 0.8763, 0.3181, 0.8989], ["Sc", 0.0188, 0.683, 0.9352], ["O", 0.505, 0.5147, 0.9671], ["O", 0.4108, 0.2151, 0.8583], ["Sc", 0.7265, 0.8844, 0.6775], ["Sc", 0.8161, 0.8721, 0.9332], ["Sc", 0.4989, 0.1402, 0.943], ["O", 0.3966, 0.2921, 0.7593], ["Sc", 0.6409, 0.4877, 0.9341], ["O", 0.5359, 0.4368, 0.685], ["Sc", 0.1738, 0.1755, 0.9408], ["O", 0.6489, 0.3347, 0.9635], ["O", 0.5057, 0.0031, 0.6224], ["O", 0.8942, 0.2171, 0.7912], ["O", 0.9411, 0.5039, 0.7169], ["O", 0.9962, 0.9985, 0.6236], ["Sc", 0.9804, 0.3267, 0.9389], ["Sc", 0.6651, 0.1691, 0.6492], ["Sc", 0.9257, 0.1518, 0.8832], ["O", 0.1962, 0.1054, 0.7202], ["O", 0.1606, 0.3292, 0.9652], ["Si", 0.9937, 0.9851, 0.7724], ["O", 0.4935, 0.5308, 0.6226], ["Si", 0.5198, 0.6664, 0.953], ["O", 0.0755, 0.2401, 0.9139], ["O", 0.1734, 0.8431, 0.6233], ["O", 0.6809, 0.3543, 0.8668], ["Si", 0.9615, 0.7141, 0.7775], ["O", 0.0175, 0.5117, 0.6226], ["O", 0.4831, 0.0558, 0.6762], ["O", 0.3682, 0.5441, 0.6641], ["O", 0.7196, 0.2914, 0.6881], ["O", 0.3823, 0.8406, 0.7972], ["O", 0.9815, 0.8449, 0.915], ["O", 0.0046, 0.5048, 0.9625], ["O", 0.6557, 0.8173, 0.9673], ["Si", 0.479, 0.6747, 0.6399], ["O", 0.8386, 0.1816, 0.9646], ["Si", 0.5453, 0.5374, 0.7129], ["O", 0.1953, 0.1931, 0.6698], ["Sc", 0.5645, 0.0791, 0.7147], ["O", 0.8942, 0.8138, 0.7656], ["O", 0.4254, 0.6486, 0.8277], ["Sc", 0.9985, 0.1655, 0.6504], ["O", 0.5935, 0.3273, 0.8115], ["O", 0.541, 0.4898, 0.8465], ["O", 0.3941, 0.0522, 0.743], ["O", 0.5101, 0.8064, 0.665], ["O", 0.8596, 0.5391, 0.7744], ["Sc", 0.3797, 0.3514, 0.6519], ["Sc", 0.7599, 0.4902, 0.6952], ["O", 0.985, 0.9923, 0.8682], ["Si", 0.5544, 0.6122, 0.8237], ["O", 0.1757, 0.9219, 0.6799], ["Sc", 0.3178, 0.4365, 0.7717], ["O", 0.9863, 0.2292, 0.8438], ["O", 0.8392, 0.6792, 0.6225], ["O", 0.4649, 0.0787, 0.903], ["O", 0.5235, 0.5385, 0.7908], ["O", 0.0419, 0.3448, 0.6737], ["O", 0.5997, 0.6648, 0.9238], ["O", 0.3738, 0.6648, 0.9639], ["O", 0.7945, 0.9942, 0.9088], ["O", 0.2284, 0.6543, 0.7304], ["Sc", 0.392, 0.6846, 0.7028], ["O", 0.0305, 0.3351, 0.7428], ["Si", 0.0739, 0.9381, 0.8875], ["Si", 0.3081, 0.6892, 0.8145], ["O", 0.3992, 0.5168, 0.7286], ["O", 0.1537, 0.8212, 0.9639], ["O", 0.3439, 0.6762, 0.6211]]}, "structure_after_r2scan": {"lattice_angstrom": [[9.228, 5.328, 0.0], [-9.228, 5.328, 0.0], [0.0, 0.0, 46.643]], "sites_fractional": [["Si", 0.9999, 0.5012, 0.5879], ["Si", 0.1677, 0.836, 0.5875], ["Si", 0.9992, 0.9991, 0.588], ["Si", 0.165, 0.3326, 0.5877], ["Si", 0.3327, 0.6688, 0.5849], ["Si", 0.3366, 0.1725, 0.5889], ["Si", 0.5007, 0.5048, 0.5868], ["Si", 0.6639, 0.8287, 0.588], ["Si", 0.5005, 0.001, 0.587], ["Si", 0.6678, 0.3332, 0.5893], ["Si", 0.8325, 0.6663, 0.5876], ["Si", 0.8324, 0.1662, 0.5879], ["C", 0.1666, 0.6689, 0.5738], ["C", 0.3342, 0.0033, 0.5747], ["C", 0.1665, 0.1668, 0.5748], ["C", 0.3315, 0.4999, 0.5738], ["C", 0.501, 0.8342, 0.5737], ["C", 0.5027, 0.3378, 0.5749], ["C", 0.6671, 0.6672, 0.5736], ["C", 0.8311, 0.9978, 0.5752], ["C", 0.6671, 0.1671, 0.5742], ["C", 0.8329, 0.4997, 0.5747], ["C", 0.0005, 0.834, 0.5742], ["C", 0.9992, 0.333, 0.5744], ["Si", 0.1663, 0.6671, 0.5334], ["Si", 0.3333, 0.0009, 0.5339], ["Si", 0.1666, 0.1664, 0.534], ["Si", 0.3325, 0.4993, 0.5333], ["Si", 0.5007, 0.8338, 0.5333], ["Si", 0.5009, 0.3344, 0.5341], ["Si", 0.6668, 0.6666, 0.5334], ["Si", 0.8325, 0.9991, 0.534], ["Si", 0.6669, 0.167, 0.5338], ["Si", 0.8329, 0.4994, 0.5341], ["Si", 0.0003, 0.8336, 0.5337], ["Si", 0.9996, 0.333, 0.5339], ["C", 0.1667, 0.5, 0.5202], ["C", 0.3333, 0.8333, 0.5202], ["C", 0.1667, 1.0, 0.5202], ["C", 0.3333, 0.3333, 0.5202], ["C", 0.5, 0.6667, 0.5202], ["C", 0.5, 0.1667, 0.5202], ["C", 0.6667, 0.5, 0.5202], ["C", 0.8333, 0.8333, 0.5202], ["C", 0.6667, 1.0, 0.5202], ["C", 0.8333, 0.3333, 0.5202], ["C", 0.0, 0.6667, 0.5202], ["C", 0.0, 0.1667, 0.5202], ["Si", 0.1667, 0.5, 0.4796], ["Si", 0.3333, 0.8333, 0.4796], ["Si", 0.1667, 1.0, 0.4796], ["Si", 0.3333, 0.3333, 0.4796], ["Si", 0.5, 0.6667, 0.4796], ["Si", 0.5, 0.1667, 0.4796], ["Si", 0.6667, 0.5, 0.4796], ["Si", 0.8333, 0.8333, 0.4796], ["Si", 0.6667, 1.0, 0.4796], ["Si", 0.8333, 0.3333, 0.4796], ["Si", 0.0, 0.6667, 0.4796], ["Si", 0.0, 0.1667, 0.4796], ["C", 0.1667, 0.6667, 0.466], ["C", 0.3333, 0.0, 0.466], ["C", 0.1667, 0.1667, 0.466], ["C", 0.3333, 0.5, 0.466], ["C", 0.5, 0.8333, 0.466], ["C", 0.5, 0.3333, 0.466], ["C", 0.6667, 0.6667, 0.466], ["C", 0.8333, 0.0, 0.466], ["C", 0.6667, 0.1667, 0.466], ["C", 0.8333, 0.5, 0.466], ["C", 0.0, 0.8333, 0.466], ["C", 0.0, 0.3333, 0.466], ["Si", 0.1667, 0.6667, 0.4256], ["Si", 0.3333, 0.0, 0.4256], ["Si", 0.1667, 0.1667, 0.4256], ["Si", 0.3333, 0.5, 0.4256], ["Si", 0.5, 0.8333, 0.4256], ["Si", 0.5, 0.3333, 0.4256], ["Si", 0.6667, 0.6667, 0.4256], ["Si", 0.8333, 0.0, 0.4256], ["Si", 0.6667, 0.1667, 0.4256], ["Si", 0.8333, 0.5, 0.4256], ["Si", 0.0, 0.8333, 0.4256], ["Si", 0.0, 0.3333, 0.4256], ["C", 1.0, 0.5, 0.4122], ["C", 0.1667, 0.8333, 0.4122], ["C", 0.0, 0.0, 0.4122], ["C", 0.1667, 0.3333, 0.4122], ["C", 0.3333, 0.6667, 0.4122], ["C", 0.3333, 0.1667, 0.4122], ["C", 0.5, 0.5, 0.4122], ["C", 0.6667, 0.8333, 0.4122], ["C", 0.5, 1.0, 0.4122], ["C", 0.6667, 0.3333, 0.4122], ["C", 0.8333, 0.6667, 0.4122], ["C", 0.8333, 0.1667, 0.4122], ["Si", 1.0, 0.5, 0.3716], ["Si", 0.1667, 0.8333, 0.3716], ["Si", 0.0, 0.0, 0.3716], ["Si", 0.1667, 0.3333, 0.3716], ["Si", 0.3333, 0.6667, 0.3716], ["Si", 0.3333, 0.1667, 0.3716], ["Si", 0.5, 0.5, 0.3716], ["Si", 0.6667, 0.8333, 0.3716], ["Si", 0.5, 1.0, 0.3716], ["Si", 0.6667, 0.3333, 0.3716], ["Si", 0.8333, 0.6667, 0.3716], ["Si", 0.8333, 0.1667, 0.3716], ["C", 0.1667, 0.6667, 0.3581], ["C", 0.3333, 0.0, 0.3581], ["C", 0.1667, 0.1667, 0.3581], ["C", 0.3333, 0.5, 0.3581], ["C", 0.5, 0.8333, 0.3581], ["C", 0.5, 0.3333, 0.3581], ["C", 0.6667, 0.6667, 0.3581], ["C", 0.8333, 0.0, 0.3581], ["C", 0.6667, 0.1667, 0.3581], ["C", 0.8333, 0.5, 0.3581], ["C", 0.0, 0.8333, 0.3581], ["C", 0.0, 0.3333, 0.3581], ["H", 0.1667, 0.6667, 0.3351], ["H", 0.3333, 0.0, 0.3351], ["H", 0.1667, 0.1667, 0.3351], ["H", 0.3333, 0.5, 0.3351], ["H", 0.5, 0.8333, 0.3351], ["H", 0.5, 0.3333, 0.3351], ["H", 0.6667, 0.6667, 0.3351], ["H", 0.8333, 0.0, 0.3351], ["H", 0.6667, 0.1667, 0.3351], ["H", 0.8333, 0.5, 0.3351], ["H", 0.0, 0.8333, 0.3351], ["H", 0.0, 0.3333, 0.3351], ["Si", 0.0015, 0.5004, 0.9983], ["Si", 0.1658, 0.8317, 0.9983], ["Si", 0.9984, 0.9991, 0.999], ["Si", 0.165, 0.3319, 0.0003], ["Si", 0.3382, 0.6657, 0.9993], ["Si", 0.3319, 0.1624, 0.0005], ["Si", 0.4988, 0.4973, 0.003], ["Si", 0.6663, 0.8329, 0.0028], ["Si", 0.4995, 0.9967, 0.0009], ["Si", 0.6651, 0.3327, 0.9992], ["Si", 0.8319, 0.6653, 0.9982], ["Si", 0.8325, 0.1687, 0.9991], ["C", 0.1696, 0.6658, 0.0118], ["C", 0.3316, 0.9968, 0.0135], ["C", 0.1656, 0.1648, 0.013], ["C", 0.3318, 0.498, 0.0138], ["C", 0.4995, 0.8312, 0.0144], ["C", 0.4988, 0.3308, 0.0137], ["C", 0.6676, 0.6653, 0.0143], ["C", 0.8334, 0.0011, 0.0129], ["C", 0.6662, 0.1672, 0.0132], ["C", 0.8337, 0.4997, 0.012], ["C", 0.9982, 0.8321, 0.0122], ["C", 0.9999, 0.3343, 0.0131], ["Si", 0.1675, 0.6664, 0.0532], ["Si", 0.3324, 0.9991, 0.0538], ["Si", 0.1662, 0.1659, 0.0538], ["Si", 0.3323, 0.4996, 0.0542], ["Si", 0.4992, 0.8327, 0.0545], ["Si", 0.4998, 0.3324, 0.0542], ["Si", 0.6677, 0.6665, 0.0545], ["Si", 0.8336, 0.0005, 0.0538], ["Si", 0.6669, 0.1673, 0.0537], ["Si", 0.8335, 0.4999, 0.0532], ["Si", 0.9995, 0.833, 0.0532], ["Si", 0.9998, 0.3338, 0.0536], ["C", 0.1667, 0.5, 0.0674], ["C", 0.3333, 0.8333, 0.0674], ["C", 0.1667, 1.0, 0.0674], ["C", 0.3333, 0.3333, 0.0674], ["C", 0.5, 0.6667, 0.0674], ["C", 0.5, 0.1667, 0.0674], ["C", 0.6667, 0.5, 0.0674], ["C", 0.8333, 0.8333, 0.0674], ["C", 0.6667, 1.0, 0.0674], ["C", 0.8333, 0.3333, 0.0674], ["C", 0.0, 0.6667, 0.0674], ["C", 0.0, 0.1667, 0.0674], ["Si", 0.1667, 0.5, 0.108], ["Si", 0.3333, 0.8333, 0.108], ["Si", 0.1667, 1.0, 0.108], ["Si", 0.3333, 0.3333, 0.108], ["Si", 0.5, 0.6667, 0.108], ["Si", 0.5, 0.1667, 0.108], ["Si", 0.6667, 0.5, 0.108], ["Si", 0.8333, 0.8333, 0.108], ["Si", 0.6667, 1.0, 0.108], ["Si", 0.8333, 0.3333, 0.108], ["Si", 0.0, 0.6667, 0.108], ["Si", 0.0, 0.1667, 0.108], ["C", 0.1667, 0.6667, 0.1215], ["C", 0.3333, 0.0, 0.1215], ["C", 0.1667, 0.1667, 0.1215], ["C", 0.3333, 0.5, 0.1215], ["C", 0.5, 0.8333, 0.1215], ["C", 0.5, 0.3333, 0.1215], ["C", 0.6667, 0.6667, 0.1215], ["C", 0.8333, 0.0, 0.1215], ["C", 0.6667, 0.1667, 0.1215], ["C", 0.8333, 0.5, 0.1215], ["C", 0.0, 0.8333, 0.1215], ["C", 0.0, 0.3333, 0.1215], ["Si", 0.1667, 0.6667, 0.162], ["Si", 0.3333, 0.0, 0.162], ["Si", 0.1667, 0.1667, 0.162], ["Si", 0.3333, 0.5, 0.162], ["Si", 0.5, 0.8333, 0.162], ["Si", 0.5, 0.3333, 0.162], ["Si", 0.6667, 0.6667, 0.162], ["Si", 0.8333, 0.0, 0.162], ["Si", 0.6667, 0.1667, 0.162], ["Si", 0.8333, 0.5, 0.162], ["Si", 0.0, 0.8333, 0.162], ["Si", 0.0, 0.3333, 0.162], ["C", 1.0, 0.5, 0.1753], ["C", 0.1667, 0.8333, 0.1753], ["C", 0.0, 0.0, 0.1753], ["C", 0.1667, 0.3333, 0.1753], ["C", 0.3333, 0.6667, 0.1753], ["C", 0.3333, 0.1667, 0.1753], ["C", 0.5, 0.5, 0.1753], ["C", 0.6667, 0.8333, 0.1753], ["C", 0.5, 1.0, 0.1753], ["C", 0.6667, 0.3333, 0.1753], ["C", 0.8333, 0.6667, 0.1753], ["C", 0.8333, 0.1667, 0.1753], ["Si", 1.0, 0.5, 0.2159], ["Si", 0.1667, 0.8333, 0.2159], ["Si", 0.0, 0.0, 0.2159], ["Si", 0.1667, 0.3333, 0.2159], ["Si", 0.3333, 0.6667, 0.2159], ["Si", 0.3333, 0.1667, 0.2159], ["Si", 0.5, 0.5, 0.2159], ["Si", 0.6667, 0.8333, 0.2159], ["Si", 0.5, 1.0, 0.2159], ["Si", 0.6667, 0.3333, 0.2159], ["Si", 0.8333, 0.6667, 0.2159], ["Si", 0.8333, 0.1667, 0.2159], ["C", 0.1667, 0.6667, 0.2294], ["C", 0.3333, 0.0, 0.2294], ["C", 0.1667, 0.1667, 0.2294], ["C", 0.3333, 0.5, 0.2294], ["C", 0.5, 0.8333, 0.2294], ["C", 0.5, 0.3333, 0.2294], ["C", 0.6667, 0.6667, 0.2294], ["C", 0.8333, 0.0, 0.2294], ["C", 0.6667, 0.1667, 0.2294], ["C", 0.8333, 0.5, 0.2294], ["C", 0.0, 0.8333, 0.2294], ["C", 0.0, 0.3333, 0.2294], ["H", 0.1667, 0.6667, 0.2524], ["H", 0.3333, 0.0, 0.2524], ["H", 0.1667, 0.1667, 0.2524], ["H", 0.3333, 0.5, 0.2524], ["H", 0.5, 0.8333, 0.2524], ["H", 0.5, 0.3333, 0.2524], ["H", 0.6667, 0.6667, 0.2524], ["H", 0.8333, 0.0, 0.2524], ["H", 0.6667, 0.1667, 0.2524], ["H", 0.8333, 0.5, 0.2524], ["H", 0.0, 0.8333, 0.2524], ["H", 0.0, 0.3333, 0.2524], ["Si", 0.1283, 0.04, 0.6886], ["Sc", 0.8911, 0.2901, 0.703], ["Sc", 0.9161, 0.8427, 0.8344], ["O", 0.3321, 0.158, 0.965], ["O", 0.9963, 0.007, 0.9634], ["Sc", 0.1549, 0.5046, 0.6482], ["Si", 0.108, 0.6789, 0.8681], ["O", 0.9471, 0.5419, 0.8617], ["Sc", 0.3407, 0.8835, 0.6522], ["O", 0.4673, 0.3071, 0.915], ["O", 0.7808, 0.0822, 0.6792], ["O", 0.1571, 0.2802, 0.7963], ["O", 0.0908, 0.7399, 0.7564], ["O", 0.6128, 0.6935, 0.7032], ["Si", 0.5585, 0.3377, 0.8443], ["O", 0.8229, 0.6598, 0.9625], ["O", 0.9115, 0.666, 0.6793], ["O", 0.637, 0.7989, 0.6237], ["O", 0.9156, 0.0456, 0.7509], ["O", 0.647, 0.4957, 0.7327], ["O", 0.5001, 0.9917, 0.9665], ["Si", 0.0009, 0.1917, 0.8115], ["O", 0.221, 0.0766, 0.9007], ["O", 0.1497, 0.0241, 0.7713], ["O", 0.832, 0.1612, 0.6234], ["O", 0.7457, 0.1571, 0.7385], ["O", 0.3497, 0.1951, 0.6234], ["O", 0.8141, 0.5156, 0.9119], ["O", 0.0987, 0.8314, 0.8645], ["O", 0.4797, 0.8664, 0.7253], ["O", 0.9549, 0.0129, 0.8055], ["Sc", 0.9882, 0.8137, 0.6459], ["Si", 0.8826, 0.1769, 0.7568], ["O", 0.2196, 0.6874, 0.675], ["Si", 0.2816, 0.1153, 0.7489], ["O", 0.2136, 0.5616, 0.7878], ["Si", 0.3996, 0.17, 0.8922], ["Sc", 0.0445, 0.5171, 0.7558], ["O", 0.7107, 0.7356, 0.827], ["Sc", 0.6154, 0.4164, 0.7753], ["O", 0.9997, 0.7556, 0.8101], ["Si", 0.8316, 0.4268, 0.8846], ["O", 0.6672, 0.3181, 0.624], ["O", 0.1646, 0.3337, 0.6236], ["Sc", 0.0843, 0.7014, 0.703], ["O", 0.9518, 0.9577, 0.6801], ["Sc", 0.326, 0.8263, 0.7571], ["O", 0.1344, 0.6718, 0.902], ["O", 0.2126, 0.6776, 0.843], ["O", 0.8779, 0.3151, 0.8988], ["Sc", 0.0194, 0.6797, 0.936], ["O", 0.5048, 0.5128, 0.9671], ["O", 0.4101, 0.2054, 0.8585], ["Sc", 0.7209, 0.8783, 0.6801], ["Sc", 0.8165, 0.864, 0.9339], ["Sc", 0.4975, 0.1372, 0.9435], ["O", 0.386, 0.2792, 0.7601], ["Sc", 0.6408, 0.4841, 0.9348], ["O", 0.524, 0.4247, 0.6854], ["Sc", 0.1699, 0.1693, 0.9413], ["O", 0.6471, 0.3324, 0.9637], ["O", 0.5007, 0.9972, 0.6222], ["O", 0.8806, 0.2036, 0.7907], ["O", 0.9322, 0.4955, 0.7168], ["O", 0.9934, 0.9951, 0.6234], ["Sc", 0.984, 0.3259, 0.9392], ["Sc", 0.6599, 0.1625, 0.6485], ["Sc", 0.9211, 0.1433, 0.8836], ["O", 0.1875, 0.1003, 0.7203], ["O", 0.1597, 0.3265, 0.965], ["Si", 0.9787, 0.9716, 0.7722], ["O", 0.4903, 0.5267, 0.6225], ["Si", 0.5183, 0.6635, 0.9527], ["O", 0.0723, 0.232, 0.9139], ["O", 0.169, 0.8392, 0.6232], ["O", 0.6817, 0.3488, 0.8665], ["Si", 0.9532, 0.7033, 0.7779], ["O", 0.0152, 0.5086, 0.6224], ["O", 0.477, 0.0452, 0.6759], ["O", 0.3643, 0.5394, 0.664], ["O", 0.7115, 0.2836, 0.6875], ["O", 0.3766, 0.8306, 0.7973], ["O", 0.9819, 0.8396, 0.9148], ["O", 0.0049, 0.5033, 0.9626], ["O", 0.6543, 0.8135, 0.9671], ["Si", 0.4774, 0.6706, 0.6397], ["O", 0.8394, 0.1813, 0.9644], ["Si", 0.5339, 0.5235, 0.7135], ["O", 0.1876, 0.1844, 0.6695], ["Sc", 0.5512, 0.0699, 0.7147], ["O", 0.883, 0.7997, 0.7657], ["O", 0.4211, 0.6377, 0.8272], ["Sc", 0.9912, 0.1581, 0.6499], ["O", 0.5887, 0.3159, 0.8116], ["O", 0.5355, 0.4781, 0.8462], ["O", 0.3794, 0.0385, 0.7431], ["O", 0.5098, 0.8002, 0.6654], ["O", 0.852, 0.5285, 0.7746], ["Sc", 0.3708, 0.3447, 0.6512], ["Sc", 0.7515, 0.4819, 0.6946], ["O", 0.9859, 0.9867, 0.868], ["Si", 0.5501, 0.6009, 0.8236], ["O", 0.1689, 0.9148, 0.6804], ["Sc", 0.3105, 0.4254, 0.7723], ["O", 0.9748, 0.2161, 0.8434], ["O", 0.834, 0.6755, 0.6221], ["O", 0.4629, 0.0717, 0.9036], ["O", 0.5191, 0.5277, 0.7907], ["O", 0.0348, 0.3385, 0.6732], ["O", 0.5984, 0.6599, 0.9237], ["O", 0.3729, 0.6623, 0.9637], ["O", 0.7939, 0.9822, 0.9084], ["O", 0.2191, 0.6432, 0.7302], ["Sc", 0.3833, 0.674, 0.7027], ["O", 0.0173, 0.3219, 0.7423], ["Si", 0.0753, 0.934, 0.8877], ["Si", 0.3031, 0.679, 0.8146], ["O", 0.3883, 0.5041, 0.7292], ["O", 0.1546, 0.8211, 0.9638], ["O", 0.3414, 0.6736, 0.6212]]}, "definitions": "The barrier for holes is the channel's valence edge less the insulator's, and that for electrons is the insulator's conduction edge less the channel's. By our own rule, the glass's valence edge passes over one filled level for every 20 anions, which in oxides usually puts it 0.2 to 0.7 eV under the highest, and with nitrogen can put it further. Its conduction edge passes over up to as many empty levels that are spread over fewer than ten atoms.", "run_times": ["r²SCAN and HSE06 on the channel's crystal (8 atoms): 8 s on 16 vCPUs (Intel Xeon).", "melt, quench and vibrations of the glass with PET-MAD, 6 runs (108 atoms): 976 to 2,361 s each on 4 vCPUs (AMD EPYC, Intel Xeon).", "r²SCAN relaxation of the glass in the DFT code, 6 runs (108 atoms): 105 to 557 s each on 16 vCPUs (AMD EPYC, Intel Xeon).", "levels of the glass in the DFT code, once with HSE06 and twice with dielectric-dependent PBE0, 6 runs (108 atoms): 223 to 431 s each on 16 vCPUs (AMD EPYC).", "melt and quench of the insulator on the channel with PET-MAD, 10 runs (288 atoms): 1,111 to 1,510 s each on 16 vCPUs (AMD EPYC).", "r²SCAN relaxation of the stack in the DFT code, 10 runs (384 atoms): 168 to 946 s each on 16 vCPUs (AMD EPYC, Intel Xeon)."]}